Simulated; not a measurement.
{"formula": "Y2SiSe", "space_group": "C2/c", "property": "Bader charges", "method": {"name": "r²SCAN, with Bader's analysis of the density", "program": "our DFT code", "known_error": "In our tests on over 100 crystals, our DFT code's and VASP's mean charges of an element differed by 0.01 e in the median, and by about 0.3 e at most, in perchlorates, where our DFT code's match a calculation with all the electrons."}, "notes": ["A Bader charge is not an oxidation state: in a salt it's usually smaller, and in an alloy it also counts how the atoms share the space.", "Our own script averages the atoms' charges, and gives any maximum of the density on a bond between two like atoms of a non-metal or metalloid to those atoms.", "Electrons between the atoms, as in an electride, count as an atom's unless the density has a maximum there."], "structure": {"cell": {"a": 8.258, "b": 16.439, "c": 7.126, "beta": 124.86}, "sites": [["Y", "8f", 0.2338, 0.0627, 0.2395], ["Y", "8f", 0.2449, 0.1877, 0.7398], ["Si", "4e", 0, 0.1903, 0.25], ["Si", "4e", 0, 0.9347, 0.25], ["Se", "4e", 0, 0.4401, 0.25], ["Se", "4e", 0, 0.6848, 0.25]], "relaxed_in": "r²SCAN", "starting_structure": "a calculated one from the Alexandria database"}, "values": {"mean_charges_e": {"Y": 1.76, "Si": -2.05, "Se": -1.47}, "mean_basin_volumes_Å3": {"Y": 16.1, "Si": 34.6, "Se": 32.5}}, "ground_state": {"method": "r²SCAN", "program": "our DFT code", "energy_above_hull_meV_per_atom": 19, "magnetic_order": "none"}, "notes_on_the_results": {"notes": ["The remaining notes are on the crystal's structure and ground state.", "Another structure of this formula, one from Alexandria in space group I4_1/amd, lies 7 meV per atom below the crystal."]}, "run_times": {"this_property": ["Our DFT code, r²SCAN single point with Bader charges (16 atoms, 245 k-points): 13 s on 16 vCPUs (AMD EPYC)."]}}